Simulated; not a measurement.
{"series": "Ions by the loss of Br from SiBrIX2, in the gas", "what_changes": "the ligand X", "about": "These values are gathered from the members' own records, and the series may have further members that aren't given here. A pair of members is compared in the methods that have both. The methods disagree on it if two put it in opposite orders, each by more than any stated margin, and it's otherwise too close to tell if one is within that margin. Signs are counted likewise. A percentage is null where the mean size is within the margin. Agreement between methods doesn't show that they're right.", "quantities": [{"quantity": "the threshold at 0 K of dissociative attachment, with the electron on what is lost, in eV", "methods_and_checks": ["A threshold is the least energy that an electron has to bring for the parts at rest, with no barrier or resonance calculated, and a negative one means that the step gives out energy. Single points in PySCF, in a triple-zeta basis with diffuse functions (quadruple zeta for CCSD(T)), on ωB97X-D3(BJ) structures, with a shared spin–orbit shift and, unless the value is vertical, zero-point energy. A member may never have been made. Each ion has the lowest form that any start reached. Other isomers weren't searched for, and may lie lower. Thresholds of attachment aren't checked against measurements."], "members": [{"member": "e⁻ + SiH2BrI → SiH2I + Br⁻ (X = H)", "ωB97M-V": 0.61, "PBE0-D3(BJ)": 0.53, "r²SCAN-D4": 0.45, "B2GP-PLYP-D3(BJ)": 0.58, "CCSD(T)": 0.56}, {"member": "e⁻ + SiF2BrI → SiF2I + Br⁻ (X = F)", "ωB97M-V": 0.77, "PBE0-D3(BJ)": 0.67, "r²SCAN-D4": 0.61, "B2GP-PLYP-D3(BJ)": 0.72, "CCSD(T)": 0.75}, {"member": "e⁻ + SiCl2BrI → SiCl2I + Br⁻ (X = Cl)", "ωB97M-V": 0.55, "PBE0-D3(BJ)": 0.45, "r²SCAN-D4": 0.36, "B2GP-PLYP-D3(BJ)": 0.51, "CCSD(T)": 0.52}], "agreement": {"margin": 0.05, "all methods": {"on_each_member's_sign": {"agree": 3, "disagree": 0}, "on_each_pair's_order": {"agree": 2, "disagree": 0, "too_close_to_tell": 1}}, "PBE0-D3(BJ) against ωB97M-V": {"on_each_member's_sign": {"agree": 3, "disagree": 0}, "on_each_pair's_order": {"agree": 3, "disagree": 0}, "mean_difference": -0.0933, "mean_absolute_difference_as_percent_of_the_mean_size": 14.5, "mean_absolute_difference_in_changes_between_members_as_percent_of_their_mean_size": 9.1}, "r²SCAN-D4 against ωB97M-V": {"on_each_member's_sign": {"agree": 3, "disagree": 0}, "on_each_pair's_order": {"agree": 3, "disagree": 0}, "mean_difference": -0.17, "mean_absolute_difference_as_percent_of_the_mean_size": 26.4, "mean_absolute_difference_in_changes_between_members_as_percent_of_their_mean_size": 13.6}, "B2GP-PLYP-D3(BJ) against ωB97M-V": {"on_each_member's_sign": {"agree": 3, "disagree": 0}, "on_each_pair's_order": {"agree": 3, "disagree": 0}, "mean_difference": -0.04, "mean_absolute_difference_as_percent_of_the_mean_size": 6.2, "mean_absolute_difference_in_changes_between_members_as_percent_of_their_mean_size": 9.1}, "CCSD(T) against ωB97M-V": {"on_each_member's_sign": {"agree": 3, "disagree": 0}, "on_each_pair's_order": {"agree": 2, "disagree": 0, "too_close_to_tell": 1}, "mean_difference": -0.0333, "mean_absolute_difference_as_percent_of_the_mean_size": 5.2, "mean_absolute_difference_in_changes_between_members_as_percent_of_their_mean_size": 13.6}}}, {"quantity": "the threshold at 0 K of dissociative ionisation, in eV", "methods_and_checks": ["A threshold is the least energy that an electron has to bring for the parts at rest, with no barrier or resonance calculated, and a negative one means that the step gives out energy. Single points in PySCF, in a triple-zeta basis with diffuse functions (quadruple zeta for CCSD(T)), on ωB97X-D3(BJ) structures, with a shared spin–orbit shift and, unless the value is vertical, zero-point energy. A member may never have been made. Each ion has the lowest form that any start reached. Other isomers weren't searched for, and may lie lower. The check that follows covers only the members that are marked as within it. On 16 measured thresholds of dissociative ionisation (of halomethanes, three hydrides and three carbonyls), ωB97M-V is off by a mean of 0.25 eV (2.1%), which passes the limit of 3% that was set beforehand, as do its trends."], "members": [{"member": "e⁻ + SiH2BrI → SiH2I⁺ + Br + 2 e⁻ (X = H)", "ωB97M-V": 11.41, "PBE0-D3(BJ)": 11.53, "r²SCAN-D4": 11.57, "B2GP-PLYP-D3(BJ)": 11.38, "CCSD(T)": 11.43}, {"member": "e⁻ + SiF2BrI → SiF2I⁺ + Br + 2 e⁻ (X = F)", "ωB97M-V": 12.06, "PBE0-D3(BJ)": 12.16, "r²SCAN-D4": 12.19, "B2GP-PLYP-D3(BJ)": 12.04, "CCSD(T)": 12.08}, {"member": "e⁻ + SiCl2BrI → SiCl2I⁺ + Br + 2 e⁻ (X = Cl)", "ωB97M-V": 11.32, "PBE0-D3(BJ)": 11.4, "r²SCAN-D4": 11.4, "B2GP-PLYP-D3(BJ)": 11.31, "CCSD(T)": 11.35}], "agreement": {"margin": 0.05, "all methods": {"on_each_member's_sign": {"agree": 3, "disagree": 0}, "on_each_pair's_order": {"agree": 3, "disagree": 0}}, "PBE0-D3(BJ) against ωB97M-V": {"on_each_member's_sign": {"agree": 3, "disagree": 0}, "on_each_pair's_order": {"agree": 3, "disagree": 0}, "mean_difference": 0.1, "mean_absolute_difference_as_percent_of_the_mean_size": 0.9, "mean_absolute_difference_in_changes_between_members_as_percent_of_their_mean_size": 5.4}, "r²SCAN-D4 against ωB97M-V": {"on_each_member's_sign": {"agree": 3, "disagree": 0}, "on_each_pair's_order": {"agree": 3, "disagree": 0}, "mean_difference": 0.123, "mean_absolute_difference_as_percent_of_the_mean_size": 1.1, "mean_absolute_difference_in_changes_between_members_as_percent_of_their_mean_size": 10.8}, "B2GP-PLYP-D3(BJ) against ωB97M-V": {"on_each_member's_sign": {"agree": 3, "disagree": 0}, "on_each_pair's_order": {"agree": 3, "disagree": 0}, "mean_difference": -0.02, "mean_absolute_difference_as_percent_of_the_mean_size": 0.2, "mean_absolute_difference_in_changes_between_members_as_percent_of_their_mean_size": 2.7}, "CCSD(T) against ωB97M-V": {"on_each_member's_sign": {"agree": 3, "disagree": 0}, "on_each_pair's_order": {"agree": 3, "disagree": 0}, "mean_difference": 0.0233, "mean_absolute_difference_as_percent_of_the_mean_size": 0.2, "mean_absolute_difference_in_changes_between_members_as_percent_of_their_mean_size": 1.4}}}, {"quantity": "the threshold at 0 K of dissociative attachment, with the electron on what remains, in eV", "methods_and_checks": ["A threshold is the least energy that an electron has to bring for the parts at rest, with no barrier or resonance calculated, and a negative one means that the step gives out energy. Single points in PySCF, in a triple-zeta basis with diffuse functions (quadruple zeta for CCSD(T)), on ωB97X-D3(BJ) structures, with a shared spin–orbit shift and, unless the value is vertical, zero-point energy. A member may never have been made. Each ion has the lowest form that any start reached. Other isomers weren't searched for, and may lie lower. Thresholds of attachment aren't checked against measurements."], "members": [{"member": "e⁻ + SiH2BrI → SiH2I⁻ + Br (X = H)", "ωB97M-V": 1.58, "PBE0-D3(BJ)": 1.72, "r²SCAN-D4": 1.77, "B2GP-PLYP-D3(BJ)": 1.75, "CCSD(T)": 1.64}, {"member": "e⁻ + SiF2BrI → SiF2I⁻ + Br (X = F)", "ωB97M-V": 0.99, "PBE0-D3(BJ)": 1.17, "r²SCAN-D4": 1.27, "B2GP-PLYP-D3(BJ)": 1.15, "CCSD(T)": 1.13}, {"member": "e⁻ + SiCl2BrI → SiCl2I⁻ + Br (X = Cl)", "ωB97M-V": 0.62, "PBE0-D3(BJ)": 0.78, "r²SCAN-D4": 0.84, "B2GP-PLYP-D3(BJ)": 0.76, "CCSD(T)": 0.72}], "agreement": {"margin": 0.05, "all methods": {"on_each_member's_sign": {"agree": 3, "disagree": 0}, "on_each_pair's_order": {"agree": 3, "disagree": 0}}, "PBE0-D3(BJ) against ωB97M-V": {"on_each_member's_sign": {"agree": 3, "disagree": 0}, "on_each_pair's_order": {"agree": 3, "disagree": 0}, "mean_difference": 0.16, "mean_absolute_difference_as_percent_of_the_mean_size": 15.0, "mean_absolute_difference_in_changes_between_members_as_percent_of_their_mean_size": 4.2}, "r²SCAN-D4 against ωB97M-V": {"on_each_member's_sign": {"agree": 3, "disagree": 0}, "on_each_pair's_order": {"agree": 3, "disagree": 0}, "mean_difference": 0.23, "mean_absolute_difference_as_percent_of_the_mean_size": 21.6, "mean_absolute_difference_in_changes_between_members_as_percent_of_their_mean_size": 9.4}, "B2GP-PLYP-D3(BJ) against ωB97M-V": {"on_each_member's_sign": {"agree": 3, "disagree": 0}, "on_each_pair's_order": {"agree": 3, "disagree": 0}, "mean_difference": 0.157, "mean_absolute_difference_as_percent_of_the_mean_size": 14.7, "mean_absolute_difference_in_changes_between_members_as_percent_of_their_mean_size": 3.1}, "CCSD(T) against ωB97M-V": {"on_each_member's_sign": {"agree": 3, "disagree": 0}, "on_each_pair's_order": {"agree": 3, "disagree": 0}, "mean_difference": 0.1, "mean_absolute_difference_as_percent_of_the_mean_size": 9.4, "mean_absolute_difference_in_changes_between_members_as_percent_of_their_mean_size": 8.3}}}]}